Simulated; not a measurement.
{"formula": "BaCa5Zn6", "space_group": "Cmmm", "property": "relaxed structure and formation energy", "method": {"name": "r²SCAN", "program": "dft", "known_error": "On alloys and other crystals with few anions or none in our tests, it missed measured formation enthalpies by 0.05 eV per atom and volumes by 1.5% on average. Its competing phases and elements may have used any of our builds. Put on one zero, their energies agreed within 0.13 meV per atom in nine of ten, but about one magnetic run in fifty ended in another state."}, "notes": ["A learned potential took the relaxation's first steps, and DFT finished it. No distortion of lower symmetry was looked for, except any that an order of spins or orbitals brings, so the crystal may be unstable against one.", "The hull is built from a list of measured and predicted phases of these elements, in the same method. Most of those were relaxed by a learned potential and then loosely by DFT, which in a few left the potential's cell as it was.", "The states at the Fermi level are averaged over about 0.1 eV.", "A label such as Ca1 counts that element's sites, in the structure's order.", "The formation energy is relative to bcc Ba, fcc Ca and hcp Zn.", "Our list of phases has no other structure of this formula, so none was compared."], "structure": {"cell": {"a": 5.291, "b": 15.889, "c": 7.407}, "sites": [["Ba", "2a", 0, 0, 0], ["Ca", "2d", 0, 0, 0.5], ["Ca", "4i", 0, 0.3312, 0], ["Ca", "4j", 0, 0.3361, 0.5], ["Zn", "4l", 0, 0.5, 0.2703], ["Zn", "8n", 0, 0.1734, 0.2632]], "relaxed_in": "r²SCAN", "before_relaxation": {"source": "a calculated one from the Alexandria database", "space_group": "Cmmm", "cell": {"a": 5.366, "b": 16.026, "c": 7.391}, "sites": [["Ba", "2a", 0, 0, 0], ["Ca", "2d", 0, 0, 0.5], ["Ca", "4i", 0, 0.331, 0], ["Ca", "4j", 0, 0.3355, 0.5], ["Zn", "4l", 0, 0.5, 0.2715], ["Zn", "8n", 0, 0.1732, 0.2625]]}}, "values": {"formation_energy_eV_per_atom": -0.19, "energy_above_hull_meV_per_atom": 57, "cohesive_energy_eV_per_atom": 1.96, "band_gap_eV": 0.0, "states_at_fermi_level_per_eV_per_atom": 0.69, "unenhanced_sommerfeld_coefficient_mJ_per_K2_per_mol_of_atoms": 1.64, "density_g_per_cm3": 3.89, "volume_Å3_per_atom": 25.94, "magnetic_order": "none", "dimensions_of_bonding": 3, "is_polar": false, "nearest_neighbours_Å": {"Ca–Zn": 3.11, "Ba–Zn": 3.32}, "neighbours": {"Ba": "8 Zn (4 at 3.32 and 4 at 3.37 Å) and 6 Ca (2 at 3.70 and 4 at 3.77 Å)", "Ca1": "8 Zn (4 at 3.15 and 4 at 3.27 Å), 2 Ba at 3.70 Å and 4 Ca at 3.71 Å", "Ca2": "8 Zn (2 at 3.18, 4 at 3.29 and 2 at 3.35 Å), 4 Ca at 3.70 Å and 2 Ba at 3.77 Å", "Ca3": "8 Zn (2 at 3.11, 2 at 3.12 and 4 at 3.18 Å) and 6 Ca (2 at 3.70, 2 at 3.71 and 2 at 3.81 Å)", "Zn1": "6 Ca (2 at 3.11, 2 at 3.15 and 2 at 3.35 Å) and 2 Ba at 3.32 Å", "Zn2": "7 Ca at 3.12 to 3.29 Å and 1 Ba at 3.37 Å"}, "shortest_distances_of_other_pairs_Å": {"Zn–Zn": 3.4}, "lowest_mixture_of_other_formulas": [{"formula": "CaZn", "space_group": "Pnma", "share_of_atoms": 0.667, "formation_energy_eV_per_atom": -0.252, "structure_is_by_analogy": true}, {"formula": "CaZn2", "space_group": "Imma", "share_of_atoms": 0.25, "formation_energy_eV_per_atom": -0.318, "structure_is_from": "the Materials Project"}, {"formula": "Ba", "share_of_atoms": 0.083}], "energy_above_that_mixture_meV_per_atom": 57}, "notes_on_the_results": {"notes": ["No lower state came from starting with parallel or opposed spins."]}, "run_times": {"relaxation_and_ground_state": ["The learned potential PET-MAD, first guess at the structure, which DFT may not use (12 atoms): 11 s on 4 vCPUs (AMD EPYC).", "r²SCAN single point, 9 runs (12 atoms): from 10 s (120 k-points, light settings) to 41 s (120 k-points, spin-polarised, light settings) on 4 vCPUs (AMD EPYC), summing to 4.2 min.", "r²SCAN single point, 4 runs: from 13 s (12 atoms, 320 k-points) to 19 s (12 atoms, 120 k-points, spin-polarised, light settings) on 16 vCPUs (AMD EPYC), summing to 68 s.", "r²SCAN relaxation (12 atoms, 144 k-points, 4 steps): 12 s on 16 vCPUs (AMD EPYC).", "r²SCAN single point with band energies (12 atoms, 144 k-points, bands at 134 k-points): 15 s on 16 vCPUs (AMD EPYC).", "Together these used 43 vCPU-minutes."]}}